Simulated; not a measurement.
{"formula": "La8GaAl7O24", "space_group": "Pm-3m", "property": "lattice thermal conductivity", "of": {"temperature_K": 300}, "method": {"name": "harmonic phonons by finite displacements in r²SCAN", "program": "Our DFT code for the forces and phonopy 4.13 for the interpolation, with our own scripts for the force constants and sums", "known_error": "In our tests of r²SCAN, 11 of 136 crystals with a measured structure had an imaginary mode, and in 7 crystals whose lowest mode was at 20i to 73i cm⁻¹, VASP's lay within 9 cm⁻¹ of it."}, "notes": ["The remaining notes are on the crystal's structure and ground state.", "The gap in r²SCAN is typically 20 to 30% too narrow, by our tests."], "caution": "Some of these results are doubtful; see the notes after them.", "values": {"conductivity_W_per_m_K": null}, "structure": {"cell": {"a": 7.597}, "sites": [["La", "8g", 0.2506, 0.2506, 0.2506], ["Ga", "1a", 0, 0, 0], ["Al", "1b", 0.5, 0.5, 0.5], ["Al", "3c", 0, 0.5, 0.5], ["Al", "3d", 0.5, 0, 0], ["O", "6e", 0.2553, 0, 0], ["O", "6f", 0.2504, 0.5, 0.5], ["O", "12h", 0.2507, 0.5, 0]], "relaxed_in": "r²SCAN", "starting_structure": "a calculated one from the Materials Project"}, "ground_state": {"method": "r²SCAN", "program": "our DFT code", "energy_above_hull_meV_per_atom": 8, "magnetic_order": "none"}, "notes_on_the_results": {"notes": ["No conductivity was calculated, since the Boltzmann equation needs every phonon to be real.", "There are imaginary modes at 2 of the 4 wavevectors that were calculated. The lowest calculated mode is 126i cm⁻¹ at Γ. It has 100% of its kinetic energy on O. O moves furthest. So the crystal would distort at 0 K, unless zero-point motion prevents it. Heat can make such a structure stable, which harmonic phonons can't show."]}, "run_times": {"this_property": ["Our DFT code, r²SCAN single point (40 atoms, 32 k-points): 22 s on 4 vCPUs (AMD EPYC).", "Our DFT code, r²SCAN single point, 36 runs: from 18 s (40 atoms, 32 k-points) to 47 s (80 atoms, 16 k-points) on 16 vCPUs (AMD EPYC), summing to 21 min.", "Our DFT code, r²SCAN DFPT permittivity and Born charges with their ground state (40 atoms, 3×3×3 k-mesh, further k-points of its own for the field's response): 17 s on 16 vCPUs (AMD EPYC).", "phonopy, phonon spectrum and thermal properties from given force constants (40 atoms): 5 s on 4 vCPUs (AMD EPYC).", "phonopy, phonon density of states from given force constants (40 atoms): 3 s on 4 vCPUs (AMD EPYC).", "Together these used 5.7 vCPU-hours."]}}